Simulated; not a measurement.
{"fragment": "Al(CH3)3", "formula": "AlC3H9", "covered_by": "I*, 6 in the cell, or 5.3 a nm²", "face": "Mo(110)", "about": "Part of a network of reactions for the thermal atomic layer deposition of Mo on itself. The slab was cut from the crystal at rev-vdW-DF2's lattice (a = 3.149 Å), and is 6.7 Å thick, with its lowest 50% of atoms held. In rev-vdW-DF2's tests of this slab with Cl, CO and an adatom, a finer k-mesh than the energies' moved an energy of adsorption by up to 0.03 eV (1.5%), a wider cell (where the site was the same) by 0.02 eV (0.8%), and more held layers by 0.02 eV (0.9%), where the percentages are of those energies' mean size. ", "method": "Plane-wave PAW DFT in our DFT code. rev-vdW-DF2 made the structures and vibrations, from starts that learned potentials proposed, and r²SCAN+rVV10, optB88-vdW and RPBE are single points on those structures. optB88-vdW is close kin to rev-vdW-DF2, so their agreement shows little. RPBE has no dispersion, so it binds large fragments too weakly, to the slab and to each other. A star marks what is adsorbed. Energies are electronic, with no zero-point energy unless they say so. PET-MAD ran with D3 dispersion. The slab is Mo64, with its lowest 32 atoms held, in a cell of 1.12 nm² by 27.5 Å, with a dipole correction. Its k-mesh is 2×2 shifted for structures and 3×3 for energies, which are extrapolated from a Gaussian smearing of 0.2 eV. Each energy had a search for lower electronic states. rev-vdW-DF2's also tested for a magnet, and the other methods have spin only where it found one. In a bond or a structure the slab's atoms are marked (s) and the layer's (l), and z is from the slab's highest atom under the layer alone. Atoms count as bonded within 1.22 times the sum of their covalent radii plus 0.1 Å, and hollows of different stacking aren't told apart. Wavenumbers are with the slab held still, so by the reduced mass the stretch of a bond to one of its atoms is too low, by up to about half where that atom is much the lighter. The layer is held still too, so the stretch of a heavy atom's bond to one of its light atoms can be several times too low. The layer's copies are spectators, and whatever the equation names is added to them. Every structure has that same count, which stay whole on the slab but are arranged anew, and its energy is taken against the layer alone, as its own search arranged it, which needn't be the lowest way. What is added can squeeze the spectators into the rest of a small cell, which can cost more than on a wide face at this coverage. Only a metal atom that is added, bare or in a complex, may bond to spectators, and not if one of its ligands is their like. Any other bond to one counts as another species, and so as another step. Whether such a layer would form, or last at a process's temperature, isn't tested here.", "the_layer_alone_in_rev-vdW-DF2": {"copies_by_their_bonds": {"I to 3 Mo": 6}}, "known_errors": ["Against 9 binding energies of H, O and small molecules on Ru, Rh and Ir, derived from measurements, the mean absolute error was 0.33 eV (29% of the mean size) in rev-vdW-DF2, 0.49 (43%) in r²SCAN+rVV10, 0.33 (29%) in optB88-vdW and 0.29 (25%) in RPBE. In rev-vdW-DF2, all of them were too strong. RPBE's error is mostly that of NH₃ and two alkanes, which it binds too weakly or not at all. In rev-vdW-DF2, 7 differences between them of over 0.2 eV (0.61 on average) were 25% off, and 100% had the right sign. So rev-vdW-DF2 missed our pass mark (0.2 eV and 25%, with differences under 50% off and 85% right in sign). Trends between faces are barely tested. No measured case had a halogen, a precursor or a large ligand, or was on Mo or a compound.", "In all 26 whole reactions that were checked against tabulated enthalpies (of metal halides, carbonyls and RuO₄), all four methods put the way from the gaseous precursor to the film too far uphill, by a mean 1.6 to 1.9 eV a molecule (47% to 57% of the mean size). Their spread doesn't show this error, and how it's shared among the steps is unknown.", "That check is of clean faces. Among spectators only two values were checked, water's binding among O on Ru and CO's barrier to burning among O on Rh (with 0.44 of a layer, against the measured 0.5), and the mean absolute error was 0.18 eV (20% of the mean size) in rev-vdW-DF2, 0.33 (37%) in r²SCAN+rVV10, 0.18 (21%) in optB88-vdW and 0.27 (30%) in RPBE. These are too few for a pass.", "A lower arrangement may exist. A fragment that is no step's reactant has seldom had such a start.", "Of 161 random states and tops on covered faces, a search twice as long from another seed found one lower by over 0.1 eV for 29 (18%), by 1.12 eV at most, and only a higher one for 25. It found one for 1 of the 2 that had none.", "In 14 random cases with no spin in the narrower cells, VASP's r²SCAN+rVV10 gave the saddles' heights over their two ends within 0.008 eV of this program's on average (1.0% of their mean size), and 0.04 eV at worst."], "search": "The learned potential PET-MAD relaxed 56 starts, and then 32 changes to the lowest. The starts brought the free molecule down onto the layer or into a hole in it, or took its poses from the clean face, so a lower form may lie behind a barrier. Some were set aside, as it broke up (1 start). Another learned potential relaxed the lowest again. DFT relaxed 5 of the proposed structures.", "reaction": "Al(CH3)3(g) → Al(CH3)3*", "its_energy_eV": {"covered": {"rev-vdW-DF2": -0.47, "r²SCAN+rVV10": -0.54, "optB88-vdW": -0.61, "RPBE": 0.17, "range": "0.78 eV, 174% of their mean size (0.14 eV without RPBE)", "signs": "differ, but only by RPBE's"}, "clean": {"rev-vdW-DF2": -1.86, "r²SCAN+rVV10": -2.17, "optB88-vdW": -1.77, "RPBE": -0.57}}, "rise_from_the_clean_face_eV": {"rev-vdW-DF2": 1.39, "r²SCAN+rVV10": 1.63, "optB88-vdW": 1.16, "RPBE": 0.74, "range": "0.89 eV, 72% of their mean size (0.47 eV without RPBE)", "signs": "agree"}, "entrance": "PET-MAD pressed the molecule through the layer onto the slab and lifted it off in several ways, and DFT relaxed only the highest point of the lowest one or two, with the height of its centre held and springs that keep its bonds from stretching far, which can raise it. A point whose layer then moved by over 0.8 Å is passed over, so the easiest way in may be lower. It lay 2.1 Å from the slab, and at -0.04 eV against the free molecule in rev-vdW-DF2. So no clear barrier over the gas was seen, but the potential may hide one further in. The layer moved by up to 0.4 Å in that relaxation, so a point further in may lie higher.", "in_rev-vdW-DF2": {"bonded": "it lies clear of the slab; Al to a spectator's I", "bonded_on_the_clean_face": "Al to 3 Mo; C to 1 Mo (×3)", "bonds_to_the_slab_Å": "none, and the nearest contact is 4.00 Å", "own_bonds_Å": {"Al1–C2": 1.98, "Al1–C6": 1.98, "Al1–C10": 1.97}, "bader_charge_e": -0.05, "bader_charges_e": {"Al1": 2.24, "C2": -0.71, "C6": -0.72, "C10": -0.71}, "work_function_eV": {"the_layer_alone": 4.17, "with_it": 4.49}, "wavenumbers_cm-1": "23 38 53 66 86 93 108 119 148 169 176 183 499 552 567 571 617 627 685 722 725 1168 1177 1181 1395 1399 1400 1403 1404 1407 2914 2915 2917 2976 2979 2985 2990 2997 2999", "to_the_nearest_spectators_Å": ["Al1–I(l) 3.15", "H9–I(l) 3.26", "H9–I(l) 3.29"], "structure_Å": "Al1 0.00 0.00 5.17; C2 0.79 1.77 5.54; H3 0.48 2.11 6.55; H4 1.89 1.77 5.53; H5 0.45 2.55 4.84; C6 -1.93 -0.11 4.75; H7 -2.49 0.74 5.17; H8 -2.39 -1.04 5.13; H9 -2.11 -0.09 3.66; C10 0.98 -1.65 5.64; H11 0.74 -1.94 6.68; H12 0.70 -2.50 5.00; H13 2.07 -1.53 5.59; I(l) 1.51 0.06 2.41; I(l) -1.81 2.83 2.25; I(l) -5.06 -0.37 2.24"}, "notes": ["Al(CH3)3* is bound differently on the clean face (Al to 3 Mo; C to 1 Mo (×3)), so the two faces' values are of unlike states."], "doubts": ["Some of these results are doubtful; see the notes after them."], "notes_on_the_results": {"doubts": ["In rev-vdW-DF2 3 of 5 starts of Al(CH3)3* on the clean face didn't stay as they were. The lowest of those became Al(CH3)* + 2 CH3*, 1.31 eV below the given state, which may be short-lived."]}, "run_times": ["a search for a fragment's layers with the learned potential PET-MAD (74 atoms): 528 s on 16 vCPUs (AMD EPYC).", "anneals by molecular dynamics, and relaxations with a learned potential, and not DFT (70 atoms): 91 s on one shared H100.", "relaxations with a learned potential, and not DFT, 2 runs (70 to 83 atoms): 1 s each on one shared H100.", "rev-vdW-DF2 relaxation of a slab in our DFT code, 9 runs (70 to 83 atoms): 46 to 839 s each on 16 vCPUs (AMD EPYC, Intel Xeon).", "rev-vdW-DF2 single point on a slab in our DFT code, with a search for lower electronic states, 7 runs (70 to 83 atoms): 26 to 832 s each on 16 vCPUs (AMD EPYC, Intel Xeon).", "a search for a fragment's poses with the learned potential PET-MAD (77 atoms): 574 s on 16 vCPUs (AMD EPYC).", "a search for a fragment's poses among spectators with the learned potential PET-MAD (83 atoms): 523 s on 16 vCPUs (AMD EPYC).", "r²SCAN+rVV10 single point on a slab in our DFT code, with a search for lower electronic states, 4 runs (70 to 83 atoms): 209 to 685 s each on 16 vCPUs (AMD EPYC, Intel Xeon).", "optB88-vdW single point on a slab in our DFT code, with a search for lower electronic states, 4 runs (70 to 83 atoms): 52 to 159 s each on 16 vCPUs (AMD EPYC, Intel Xeon).", "RPBE single point on a slab in our DFT code, with a search for lower electronic states, 4 runs (70 to 83 atoms): 58 to 123 s each on 16 vCPUs (AMD EPYC, Intel Xeon).", "rev-vdW-DF2 force constants of an adsorbate by finite differences in our DFT code, 3 runs (83 atoms): 484 to 1,713 s each on 16 vCPUs (AMD EPYC, Intel Xeon).", "rev-vdW-DF2 relaxation with a molecule's height held in our DFT code, with the learned potential PET-MAD choosing the steps, 2 runs (83 atoms): 186 to 318 s each on 16 vCPUs (Intel Xeon)."]}